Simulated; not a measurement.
{"formula": "Zr7Ni3", "space_group": "P6_3mc", "property": "Bader charges", "method": {"name": "r²SCAN, with Bader's analysis of the density", "program": "our DFT code", "known_error": "In our tests on over 100 crystals, our DFT code's and VASP's mean charges of an element differed by 0.01 e in the median, and by about 0.3 e at most, in perchlorates, where our DFT code's match a calculation with all the electrons."}, "notes": ["Sites are numbered by element in the order of the structure's list, and are given only where an element's atoms differ by 0.05 e or more.", "A Bader charge is not an oxidation state: in a salt it's usually smaller, and in an alloy it also counts how the atoms share the space.", "Our own script averages the atoms' charges, and gives any maximum of the density on a bond between two like atoms of a non-metal or metalloid to those atoms.", "Electrons between the atoms, as in an electride, count as an atom's unless the density has a maximum there."], "values": {"mean_charges_e": {"Zr": 0.89, "Ni": -2.08}, "charges_of_unlike_sites_e": {"Zr1": 0.87, "Zr2": 1.02, "Zr3": 0.77}, "mean_basin_volumes_Å3": {"Zr": 18.4, "Ni": 22.2}}, "structure": {"cell": {"a": 8.946, "c": 5.649}, "sites": [["Zr", "2b", "1/3", "2/3", 0], ["Zr", "6c", 0.1313, 0.8687, 0.1664], ["Zr", "6c", 0.4577, 0.5423, 0.4728], ["Ni", "6c", 0.1878, 0.8122, 0.7348]], "relaxed_in": "r²SCAN", "starting_structure": "a calculated one from the Alexandria database"}, "ground_state": {"method": "r²SCAN", "program": "our DFT code", "energy_above_hull_meV_per_atom": 12, "magnetic_order": "none"}, "run_times": {"this_property": ["Our DFT code, r²SCAN single point with Bader charges (20 atoms, 324 k-points): 32 s on 16 vCPUs (AMD EPYC)."]}}